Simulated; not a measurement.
{"formula": "Y3Ni3In", "space_group": "Cmcm", "property": "electric field gradients and quadrupole couplings", "method": {"name": "r²SCAN", "program": "our DFT code", "known_error": "In our tests on 74 crystals, 83 quadrupole couplings of various elements lay typically 10% from the measured ones, and within 25% four times in five, though small ones can be far off."}, "notes": ["The gradients are for atoms at rest. Vzz is the tensor's principal value of largest size. A coupling is the size of eQVzz/h, for the isotope's tabulated quadrupole moment Q (Stone, IAEA, INDC(NDS)-0833, 2021). A site's number counts its element's sites in the structure's order.", "Spin–orbit coupling is left out, which can move the gradients at and beside In. In our tests it moved some heavy elements' by next to nothing, and Bi's in Bi₂Se₃ by over half."], "caution": "Some of these results are doubtful; see the notes after them.", "structure": {"cell": {"a": 4.265, "b": 9.876, "c": 13.306}, "sites": [["Y", "4c", 0, 0.016, 0.25], ["Y", "8f", 0, 0.2994, 0.1041], ["Ni", "4c", 0, 0.7234, 0.25], ["Ni", "8f", 0, 0.4047, 0.6007], ["In", "4a", 0, 0, 0]], "relaxed_in": "r²SCAN", "starting_structure": "a guess, made by putting other elements into a structure that a learned potential had relaxed, and scaling its cell"}, "values": {"sites": {"Y1": {"Vzz_1e21_V_per_m2": 2.88, "asymmetry": 0.78}, "Y2": {"Vzz_1e21_V_per_m2": 4.63, "asymmetry": 0.4}, "Ni1": {"Vzz_1e21_V_per_m2": 2.34, "asymmetry": 0.9, "isotope": "61Ni", "quadrupole_coupling_size_MHz": 9.15, "highest_NQR_line_MHz": 5.16}, "Ni2": {"Vzz_1e21_V_per_m2": 4.05, "asymmetry": 0.44, "isotope": "61Ni", "quadrupole_coupling_size_MHz": 15.9, "highest_NQR_line_MHz": 8.18}, "In": {"Vzz_1e21_V_per_m2": 9.42, "asymmetry": 0.31, "Vzz_axis": "at 87° to its shortest bond (to Ni)", "isotope": "115In", "quadrupole_coupling_size_MHz": 176, "highest_NQR_line_MHz": 29.1}}}, "ground_state": {"method": "r²SCAN", "program": "our DFT code", "energy_above_hull_meV_per_atom": 53, "magnetic_order": "none"}, "notes_on_the_results": {"notes": ["By Löwdin's projections, In's p orbital along the axis of Vzz holds 0.91 electrons, and the two across it 0.92 each on average. These counts move charge from anions to cations, so they compare only between sites with like neighbours, and to about 0.03 electron. In our tests an imbalance of under 0.2 electron followed the gradient poorly.", "The gradient at Ni1 and Ni2 is less sure than the known error says. In our repeats of gradients over 0.3 × 10²¹ V/m² that passed our other checks, our DFT code's and VASP's sizes differed by over a quarter at 17 of 48 sites of Ni and 12 of 44 of Ir, against 4% of all others.", "At Y1, Y2, Ni1 and Ni2, a coarser mesh of k-points may change the gradient by up to a quarter, or by 0.04 × 10²¹ V/m² where it is small.", "Where the asymmetry is near 1, Vzz's sign and axis say little."]}, "run_times": {"this_property": ["Our DFT code, r²SCAN single point with electric field gradients, 2 runs (14 atoms): 20 s (324 k-points) and 48 s (768 k-points) on 16 vCPUs (Intel Xeon).", "Our DFT code, r²SCAN single point (14 atoms, 324 k-points): 22 s on 16 vCPUs (Intel Xeon).", "Together these used 24 vCPU-minutes."]}}